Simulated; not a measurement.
{"formula": "C16H20Br4CdN6O8", "space_group": "P-1", "property": "orbital make-up of the electronic states", "method": {"name": "r²SCAN+rVV10, with Löwdin's projections of the states", "program": "our DFT code", "known_error": "In our tests on 61 crystals, our DFT code and VASP agreed within 0.05 eV on a centre and 1 point on a share nine times in ten, but another choice of orbitals often changes a share by 10 to 60% of itself, and typically moves a centre by 0.1 eV, or by 0.3 for an early metal's d and 0.7 for a metal's p."}, "notes": ["Our DFT code projects the states on free atoms' orbitals, made orthogonal by Löwdin's method, and our own script averages over energy, so counts and shares are approximate.", "A shell's centre is the mean energy of the middle 80% of its filled states, over all its element's atoms, and its marks are the means around their 10% and 90% points. Its count includes its share of the bonds, so a formally empty shell has one too.", "In our tests against measurement (in arXiv:1505.05245 and arXiv:2007.11150), r²SCAN put the d states of Zn and Cd 1.6 to 3.2 eV too high.", "Energies are from the valence-band top, and states are counted down to −12 eV, or −17 for Cd 4d. A shell may have gaps between its marks, so its centre is a mean and needn't be a level. Weight in a distant band can pull a mark far out, and the centre too.", "The shares of the highest filled and the lowest empty state are means over any states that are degenerate with them. Those within 0.3 eV can differ, since a flatter band nearby can outweigh that state.", "The rest of the states lies in shells that aren't named, such as most elements' outer s, or in no orbital, as between the atoms. Most metals' empty p shells aren't projected on, so their neighbours' counts and shares take in part of that weight.", "These states are calculated without spin–orbit coupling, which would split Br 4p.", "The remaining notes are on the crystal's structure and ground state.", "The gap in r²SCAN+rVV10 is typically 20 to 30% too narrow, by our tests."], "caution": "Some of these results are doubtful; see the notes after them.", "values": {"filled_shells": {"Cd 4d": {"electrons_per_atom": 10.0, "centre_eV": -6.12, "lower_mark_eV": -6.9, "upper_mark_eV": -4.3}, "C 2p": {"electrons_per_atom": 2.6, "centre_eV": -5.12, "lower_mark_eV": -9.6, "upper_mark_eV": -1.3}, "O 2p": {"electrons_per_atom": 4.9, "centre_eV": -3.46, "lower_mark_eV": -7.4, "upper_mark_eV": -0.9}, "N 2p": {"electrons_per_atom": 3.4, "centre_eV": -4.7, "lower_mark_eV": -10.5, "upper_mark_eV": -1.4}, "H 1s": {"electrons_per_atom": 0.6, "centre_eV": -5.89, "lower_mark_eV": -9.6, "upper_mark_eV": -2.4}, "Br 4p": {"electrons_per_atom": 5.0, "centre_eV": -2.32, "lower_mark_eV": -5.4, "upper_mark_eV": -0.7}}, "shares_within_0.3_eV_of_the_valence_band_top_percent": {"C 2p": 42, "Br 4p": 34, "O 2p": 21, "N 2p": 1, "Cd 4d": 1, "the rest": 1}, "shares_within_0.3_eV_of_the_conduction_band_bottom_percent": {"C 2p": 63, "Br 4p": 18, "O 2p": 2, "H 1s": 1, "N 2p": 1, "the rest": 15}, "shares_of_the_highest_filled_state_percent": {"C 2p": 39, "Br 4p": 38, "O 2p": 20, "Cd 4d": 1, "N 2p": 1, "the rest": 1}, "shares_of_the_lowest_empty_state_percent": {"Br 4p": 39, "C 2p": 25, "O 2p": 3, "H 1s": 1, "N 2p": 1, "the rest": 32}}, "structure": {"cell": {"a": 8.553, "b": 9.072, "c": 9.118, "alpha": 74.34, "beta": 83.51, "gamma": 62.53}, "sites": [["Cd", "1a", 0, 0, 0], ["C", "2i", 0.1753, 0.7558, 0.3341], ["C", "2i", 0.1816, 0.2489, 0.8166], ["C", "2i", 0.2666, 0.1625, 0.0463], ["C", "2i", 0.3417, 0.6226, 0.4238], ["C", "2i", 0.3924, 0.4486, 0.446], ["C", "2i", 0.427, 0.4863, 0.9739], ["C", "2i", 0.4494, 0.673, 0.4794], ["C", "2i", 0.4711, 0.2974, 0.0202], ["O", "2i", 0.0355, 0.8152, 0.4062], ["O", "2i", 0.0467, 0.6856, 0.7101], ["O", "2i", 0.1538, 0.8806, 0.8026], ["O", "2i", 0.1945, 0.7939, 0.1928], ["N", "2i", 0.1662, 0.1504, 0.9531], ["N", "2i", 0.2846, 0.3202, 0.8209], ["N", "2i", 0.3376, 0.2636, 0.969], ["H", "2i", 0.0463, 0.7304, 0.5986], ["H", "2i", 0.1171, 0.8018, 0.7764], ["H", "2i", 0.1098, 0.9817, 0.7161], ["H", "2i", 0.1379, 0.5673, 0.732], ["H", "2i", 0.1168, 0.2675, 0.7135], ["H", "2i", 0.2888, 0.101, 0.1662], ["H", "2i", 0.3013, 0.5611, 0.023], ["H", "2i", 0.4122, 0.5317, 0.8499], ["H", "2i", 0.4046, 0.7758, 0.0302], ["H", "2i", 0.4826, 0.2472, 0.1435], ["Br", "2i", 0.2358, 0.3849, 0.3786], ["Br", "2i", 0.3754, 0.9094, 0.4529]], "relaxed_in": "r²SCAN+rVV10", "starting_structure": "a measured one from the Crystallography Open Database"}, "ground_state": {"method": "r²SCAN+rVV10", "program": "our DFT code", "energy_above_hull_meV_per_atom": 267, "magnetic_order": "none"}, "notes_on_the_results": {"notes": ["What a shell has below the lowest energy that is counted, as in the 2s bands of N, O and F, is left out, so its count can be short. That limit may run through a band here, so the marks and centres of N 2p may depend on it."]}, "run_times": {"this_property": ["Our DFT code, r²SCAN+rVV10 single point with density of states (55 atoms, 48 k-points, 392-point k-mesh for the density of states): 2.9 min on 16 vCPUs (AMD EPYC)."]}}